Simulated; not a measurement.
{"material": "amorphous In₇₀Sn₂₅Ge₅ oxide", "nominal_atomic_percent": {"Ge": 1.89, "In": 26.42, "O": 62.26, "Sn": 9.43}, "how_its_cells_were_made": "The learned potential PET-MAD-S 1.6 cooled 6 melts of about 98 atoms (starting temperature 3500 to 4100 K) at 77 to 270 K/ps, with its pressure corrected to DFT's, to 45% of their starting temperature, and then to 300 K in a few ps. VASP, in r²SCAN+rVV10 without spin, then relaxed each glass's atoms and volume at 0 K. Springs kept the hot anions from pairing. So fast a quench leaves more disorder than a real glass has, and the composition may really crystallise or unmix.", "cell": "Number 5 of 6. One cell's values scatter about the glass's.", "atoms_in_the_cell": {"Ge": 2, "In": 26, "O": 61, "Sn": 9}, "structure": {"method": "A learned potential's quench, last relaxed in r²SCAN+rVV10 by our DFT code.", "cubic_cell_side_angstrom": 10.815, "positions_angstrom": {"Ge": [[5.53, 5.73, 3.5], [6.82, 1.81, 6.52]], "In": [[10.43, 5.64, 10.38], [5.99, 8.84, 5.13], [9.13, 10.23, 0.74], [5.46, 2.78, 1.36], [5.64, 3.49, 9.26], [8.13, 7.89, 8.82], [9.11, 10.63, 6.16], [4.09, 8.79, 7.5], [2.93, 6.57, 4.7], [8.85, 2.6, 0.44], [0.02, 1.13, 3.37], [0.88, 3.78, 5.77], [7.32, 0.44, 3.32], [1.8, 9.5, 5.24], [3.65, 5.68, 1.0], [0.12, 9.21, 8.5], [2.95, 8.81, 10.35], [8.86, 4.27, 7.44], [0.04, 5.06, 2.76], [8.17, 3.55, 3.93], [8.74, 7.95, 3.34], [3.96, 0.91, 4.8], [4.11, 3.74, 6.51], [1.97, 3.08, 10.63], [2.74, 3.35, 3.1], [10.06, 7.06, 6.14]], "O": [[1.55, 9.82, 0.94], [9.26, 4.47, 1.36], [3.17, 10.74, 6.56], [7.13, 10.1, 1.59], [6.93, 0.18, 7.31], [1.14, 8.0, 6.66], [8.04, 9.53, 4.56], [1.66, 4.97, 4.13], [2.38, 7.27, 0.79], [10.29, 3.28, 3.93], [2.7, 2.69, 5.17], [0.06, 10.74, 5.02], [6.94, 3.86, 0.13], [0.02, 5.33, 6.96], [9.55, 3.75, 9.34], [3.27, 7.37, 8.77], [5.69, 1.62, 10.39], [10.19, 0.26, 7.91], [7.29, 2.77, 7.91], [8.41, 6.22, 10.05], [8.34, 0.86, 10.12], [10.19, 2.73, 6.78], [4.17, 1.67, 2.58], [4.88, 5.3, 5.12], [7.63, 7.51, 1.69], [0.05, 1.97, 10.65], [1.73, 2.3, 8.4], [6.68, 6.97, 4.51], [1.48, 7.87, 3.84], [4.09, 3.91, 10.73], [2.96, 1.19, 10.64], [4.63, 10.28, 8.89], [3.81, 8.31, 5.49], [9.21, 1.06, 2.1], [5.45, 2.31, 5.54], [10.11, 9.25, 2.4], [4.33, 6.91, 2.97], [1.82, 4.43, 1.51], [4.55, 4.38, 2.59], [8.06, 1.51, 5.24], [2.63, 5.27, 6.6], [4.39, 2.3, 8.01], [9.69, 6.37, 4.23], [7.59, 4.38, 5.7], [1.55, 1.81, 2.22], [6.71, 9.04, 9.88], [9.25, 8.73, 7.13], [5.57, 6.61, 0.45], [2.61, 10.57, 3.63], [2.03, 9.93, 8.86], [8.24, 6.31, 7.33], [7.04, 5.09, 2.82], [0.24, 7.17, 9.04], [6.07, 7.95, 7.07], [4.3, 9.57, 0.97], [7.06, 2.38, 2.65], [1.46, 4.9, 9.62], [10.6, 6.68, 1.46], [5.56, 10.57, 4.22], [5.43, 4.95, 7.75], [9.53, 8.99, 10.02]], "Sn": [[0.97, 8.19, 1.95], [7.48, 5.64, 0.88], [1.71, 6.22, 8.1], [6.55, 0.2, 9.36], [2.92, 0.32, 1.68], [3.11, 0.83, 8.55], [10.57, 2.03, 8.66], [6.03, 8.56, 0.94], [6.46, 6.0, 6.39]]}}, "density": {"method": "The volume that VASP's r²SCAN+rVV10 gave after the learned potential's quench.", "known_error": "It was 4% from the measured density (root mean square) in 45 oxide glasses and dense films.", "g_per_cm3": 6.79}, "thermal_conductivity": {"method": "Calculated by the harmonic theory of Allen and Feldman, in r²SCAN+rVV10 without spin, by our plane-wave PAW DFT code. That relaxed the cell's atoms again at its volume, to 0.003 eV/Å, and found its force constants by perturbation theory, at 500 eV and Γ. They were interpolated to 4×4×4 wavevectors, with the long-ranged forces of the Born charges. A mode's diffusivity sums its couplings to the others by the heat flux, and we gave that sum's delta function a Gaussian's standard deviation of 1.1 meV, which is four spacings of the lower half of the modes. The modes have Bose–Einstein statistics, and the structure is frozen at every temperature. Anharmonicity, the long free paths of sound waves, any electrons' heat and a film's interfaces are left out.", "known_error": "It usually reads low, and it failed its check on films. For about 55 bulk oxide glasses at room temperature, it gave a median 0.8 of the measured value, and 0.65 to 1.1 for eight in ten. About a quarter of those were measured as diffusivities, which we multiplied by our own heat capacities. For 19 oxide and nitride films the median was 0.8 too, but that range was 0.5 to 1.6, and it predicted the changes between one laboratory's films no better than assuming none. In–Zn and In–Ga–Zn oxides read 0.45 to 0.75, and no oxide of Hf or Zr could be checked. Other temperatures are nearly unchecked, and the cold values can be much lower still, as Si₃N₄'s was at 100 K.", "at_300_k_w_per_m_k": 0.8, "along_x_y_and_z_at_300_k_w_per_m_k": [0.77, 0.822, 0.808], "by_temperature_w_per_m_k": {"100 K": 0.448, "150 K": 0.589, "200 K": 0.686, "250 K": 0.753, "300 K": 0.8, "400 K": 0.856, "500 K": 0.887, "600 K": 0.905}}, "dielectric_response": {"method": "Perturbation theory in r²SCAN+rVV10 by our DFT code, on a shifted 2×2×2 mesh, with the ions' part from the harmonic modes at Γ. One soft mode can dominate that part in a cell.", "known_error": "These weren't themselves checked against measurements. In 356 oxide cells both constants were a median 2% above those of a method in VASP, whose static constant erred by about 25% against measured oxides. That one was 1.6 to 1.8 times too high for five of nine films with much La or Zr, and only 0.4 to 0.6 of the four highest measured constants, those of Nb₂O₅, SrTa₂O₆, LaLuO₃ and a bismuth borate.", "electronic_dielectric_constant": 4.43, "static_dielectric_constant": 16.1, "mean_born_charges_e": {"Ge": 3.47, "In": 3.32, "O": -2.12, "Sn": 4.03}}, "notes_on_the_results": {"remarks": ["2 of the 6 melts showed Bragg peaks at first, and ended amorphous only when cooled again, faster."]}, "run_times": ["r²SCAN+rVV10 relaxation, perturbation theory with a field and Allen–Feldman sums in our DFT code (98 atoms): 662 s on 16 vCPUs (AMD EPYC)."]}